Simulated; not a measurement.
{"formula": "Pb2O3", "space_group": "Pmn2_1", "property": "band gap under pressure", "method": {"name": "r²SCAN, from cells of slightly less and more volume with the shape and atoms relaxed, at 0 K", "program": "dft", "known_error": "In our tests of r²SCAN on nine mostly stiff crystals without moments, the gap's dE/d ln V was on average 1.0 eV from the measured one and its dE/dP 7 meV per GPa, though a soft crystal's error per GPa can be many times that."}, "notes": ["The slopes leave out spin–orbit coupling, which can change them."], "caution": "Some of these results are doubtful; see the notes after them.", "structure": {"cell": {"a": 3.529, "b": 7.31, "c": 5.673}, "sites": [["Pb", "2a", 0, 0.0997, 0], ["Pb", "2a", 0, 0.386, 0.4788], ["O", "2a", 0, 0.4066, 0.0392], ["O", "2a", 0, 0.8537, 0.2573], ["O", "2a", 0, 0.8619, 0.7504]], "relaxed_in": "r²SCAN", "starting_structure": "a calculated one from the Alexandria database"}, "values": {"gap_slope_with_pressure_meV_per_GPa": 14.0, "gap_slope_with_log_volume_eV": -1.53, "least_direct_gap_slope_with_log_volume_eV": -2.35, "hydrostatic_bulk_modulus_GPa": 109}, "ground_state": {"method": "r²SCAN", "program": "dft", "energy_above_hull_meV_per_atom": 93, "band_gap_eV": 0.43, "band_gap_with_spin_orbit_eV": 0.42, "magnetic_order": "none"}, "notes_on_the_results": {"notes": ["With 2% less and more volume (steps of 0.02 in ln V), and the shape and atoms relaxed, the pressure changes by +2.31 and −2.05 GPa, which is a bulk modulus of 109 GPa. Each 1% of volume changes a by 0.20%, b by 0.49% and c by 0.31%.", "The r²SCAN gap changes by +30 meV when squeezed and by −31 meV when stretched, so dE/d ln V is −1.53 eV and dE/dP is 14.0 meV per GPa.", "The least direct gap changes by +47 meV when squeezed and by −47 meV when stretched, so its dE/d ln V is −2.35 eV and its dE/dP is 21.5 meV per GPa.", "A small strain leads to a lower energy, so the structure may be unstable, and these results are for it with its symmetry kept.", "The remaining notes are on the crystal's structure and ground state.", "Another structure of this formula, one from the Materials Project in space group P2_1/c, lies 85 meV per atom below the crystal.", "In r²SCAN, a gap as narrow as this crystal's is often half the real one, or less."]}, "run_times": {"this_property": ["r²SCAN relaxation in a fixed cell, 6 runs (10 atoms, 280 k-points): from 9 s (4 steps) to 18 s (6 steps) on 16 vCPUs, summing to 75 s.", "r²SCAN single point with band energies, 3 runs (10 atoms, 144 k-points): from 27 s (bands at 54 k-points) to 28 s (bands at 59 k-points) on 4 vCPUs (Intel Xeon), summing to 83 s.", "Together these used 26 vCPU-minutes."]}}